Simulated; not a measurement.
{"formula": "Hf2GaC", "space_group": "R-3m", "property": "relaxed structure and formation energy", "method": {"name": "r²SCAN", "program": "dft", "known_error": "On alloys and other crystals with few anions or none in our tests, it missed measured formation enthalpies by 0.05 eV per atom and volumes by 1.5% on average. Its competing phases and elements may have used any of our builds. Put on one zero, their energies agreed within 0.13 meV per atom in nine of ten, but about one magnetic run in fifty ended in another state."}, "notes": ["A learned potential took the relaxation's first steps, and DFT finished it. No distortion of lower symmetry was looked for, except any that an order of spins or orbitals brings, so the crystal may be unstable against one.", "The values with spin–orbit coupling rest on a further run, with no atom moved. All the others leave it out.", "The hull is built from a list of measured and predicted phases of these elements, in the same method. Most of those were relaxed by a learned potential and then loosely by DFT, which in a few left the potential's cell as it was.", "In our tests the cohesive energies of 22 transition metals missed by 0.4 eV per atom on average, and a compound carries its elements' errors in proportion.", "The states at the Fermi level are averaged over about 0.1 eV."], "values": {"formation_energy_eV_per_atom": -0.824, "energy_above_hull_meV_per_atom": 43, "cohesive_energy_eV_per_atom": 6.62, "band_gap_eV": 0.0, "states_at_fermi_level_per_eV_per_atom": 0.25, "unenhanced_sommerfeld_coefficient_mJ_per_K2_per_mol_of_atoms": 0.6, "density_g_per_cm3": 11.3, "volume_Å3_per_atom": 16.12, "magnetic_order": "none", "formation_energy_with_spin_orbit_eV_per_atom": -0.825, "band_gap_with_spin_orbit_eV": 0.0, "states_at_fermi_level_with_spin_orbit_per_eV_per_atom": 0.26, "dimensions_of_bonding": 3, "is_polar": false, "nearest_neighbours_Å": {"Hf–C": 2.27, "Hf–Ga": 2.91}, "neighbours": {"Hf": "3 C at 2.27 Å, 3 Ga at 2.91 Å and 9 Hf (3 at 3.14 and 6 at 3.28 Å)", "Ga": "6 Hf at 2.91 Å and 6 Ga at 3.28 Å [cuboctahedron]", "C": "6 Hf at 2.27 Å [CHf₆ octahedron]"}, "lowest_mixture_of_other_formulas": [{"formula": "Hf3GaC2", "space_group": "P6_3/mmc", "share_of_atoms": 0.75, "formation_energy_eV_per_atom": -0.954, "structure_is_from": "Alexandria"}, {"formula": "HfGa", "space_group": "I4_1/amd", "share_of_atoms": 0.25, "formation_energy_eV_per_atom": -0.604, "structure_is_by_analogy": true}], "energy_above_that_mixture_meV_per_atom": 43}, "structure": {"cell": {"a": 3.278, "c": 20.782}, "sites": [["Hf", "6c", 0, 0, 0.2268], ["Ga", "3a", 0, 0, 0], ["C", "3b", 0, 0, 0.5]], "relaxed_in": "r²SCAN", "before_relaxation": {"source": "a calculated one from the Alexandria database", "space_group": "R-3m", "cell": {"a": 3.286, "c": 21.023}, "sites": [["Hf", "6c", 0, 0, 0.2261], ["Ga", "3a", 0, 0, 0], ["C", "3b", 0, 0, 0.5]]}}, "notes_on_the_results": {"notes": ["Through its 3 C, Hf shares edges with 3 Hf, and corners with 9 Hf (Hf–C–Hf 93 to 180°). That count leaves out Ga.", "The formation energy is relative to hcp Hf, α-Ga and graphite.", "Another structure of this formula, one built by analogy with a form of Hf₂InC, in space group P6_3/mmc, lies 22 meV per atom below the crystal. That structure has a formation energy of −0.846 eV per atom and 16.2 Å³ per atom, and is listed with 8 atoms in its primitive cell. On its own mesh of k-points, that structure's gap is zero in r²SCAN.", "The HfGa in the mixture lies 29 meV per atom below a measured form, which is in space group Pbcm (COD 1522450).", "No lower state came from starting with parallel spins."]}, "run_times": {"relaxation_and_ground_state": ["The learned potential PET-MAD, first guess at the structure, which DFT may not use (4 atoms): 12 s on 4 vCPUs (AMD EPYC).", "r²SCAN single point, 4 runs (4 atoms): from 8 s (578 k-points, spin-polarised, light settings) to 10 s (196 k-points, spin-polarised) on 4 vCPUs (AMD EPYC), summing to 36 s.", "r²SCAN relaxation (4 atoms, 722 k-points, 5 steps): 13 s on 4 vCPUs (AMD EPYC).", "r²SCAN relaxation (4 atoms, 3,200 k-points, 4 steps): 10 s on 16 vCPUs (AMD EPYC).", "r²SCAN single point with band energies (4 atoms, 722 k-points, bands at 319 k-points): 12 s on 4 vCPUs (AMD EPYC).", "r²SCAN single point with density of states (4 atoms, 2,700 k-points): 21 s on 4 vCPUs (AMD EPYC).", "r²SCAN+SOC single point with density of states (4 atoms, 2,700 k-points): 16 s on 16 vCPUs (AMD EPYC).", "Together these used 13 vCPU-minutes."]}}